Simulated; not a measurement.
{"formula": "Lu3HgN", "space_group": "Pm-3m", "property": "electric field gradients and quadrupole couplings", "method": {"name": "r²SCAN", "program": "dft", "known_error": "In our tests on 74 crystals, 83 quadrupole couplings of various elements lay typically 10% from the measured ones, and within 25% four times in five, though small ones can be far off."}, "notes": ["The gradients are for atoms at rest. Vzz is the tensor's principal value of largest size. A coupling is the size of eQVzz/h, for the isotope's tabulated quadrupole moment Q (Stone, IAEA, INDC(NDS)-0833, 2021).", "Spin–orbit coupling is left out, which can move the gradients at and beside Lu and Hg. In our tests it moved some heavy elements' by next to nothing, and Bi's in Bi₂Se₃ by over half."], "caution": "The crystal's structure or ground state is in some doubt; see the notes after the results.", "structure": {"cell": {"a": 4.638}, "sites": [["Lu", "3c", 0, 0.5, 0.5], ["Hg", "1a", 0, 0, 0], ["N", "1b", 0.5, 0.5, 0.5]], "relaxed_in": "r²SCAN", "starting_structure": "a calculated one from the Alexandria database"}, "values": {"sites": {"Lu": {"Vzz_1e21_V_per_m2": -30.6, "asymmetry": 0.0, "Vzz_axis": "along ⟨100⟩ (towards a neighbouring N)", "isotope": "175Lu", "quadrupole_coupling_size_MHz": 2583, "highest_NQR_line_MHz": 554}, "Hg": {"Vzz_1e21_V_per_m2": 0.0}, "N": {"Vzz_1e21_V_per_m2": 0.0}}}, "ground_state": {"method": "r²SCAN", "program": "dft", "energy_above_hull_meV_per_atom": 16, "magnetic_order": "none"}, "notes_on_the_results": {"notes": ["Among the atoms of Lu, Vzz lies along 3 different directions.", "The remaining notes are on the crystal's structure and ground state.", "The crystal lies 16 meV per atom above another structure of this formula, one built by analogy with a form of La₃HgN, in space group I4/mcm.", "The ground state's bands, in r²SCAN, touch or overlap only slightly, and that functional can close a real gap."]}, "run_times": {"this_property": ["r²SCAN single point with electric field gradients, 2 runs (5 atoms): 15 s (2,048 k-points) and 32 s (4,000 k-points) on 4 vCPUs (Intel Xeon)."]}}